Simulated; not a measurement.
{"formula": "Hg3Cd3Sb2Br6", "space_group": "P-3m1", "property": "relaxed structure and formation energy", "method": {"name": "r²SCAN+rVV10", "program": "dft"}, "notes": ["A learned potential took the relaxation's first steps, and DFT finished it. No distortion of lower symmetry was looked for, except any that an order of spins or orbitals brings, so the crystal may be unstable against one.", "The values with spin–orbit coupling rest on a further run, with no atom moved. All the others leave it out.", "The hull is built from a list of measured and predicted phases of these elements, in the same method. Most of those were relaxed by a learned potential and then loosely by DFT, which in a few left the potential's cell as it was.", "A label such as Cd1 counts that element's sites, in the structure's order.", "Our list of phases has no other structure of this formula, so none was compared.", "The gap in r²SCAN+rVV10 is typically 20 to 30% too narrow, by our tests."], "structure": {"cell": {"a": 8.067, "c": 7.9}, "sites": [["Hg", "3e", 0.5, 0, 0], ["Cd", "1b", 0, 0, 0.5], ["Cd", "2d", "1/3", "2/3", 0.4835], ["Sb", "2d", "1/3", "2/3", 0.8338], ["Br", "6i", 0.1673, 0.8327, 0.3084]], "relaxed_in": "r²SCAN+rVV10", "before_relaxation": {"source": "a calculated one, made by putting other elements into a structure from the Materials Project or the Crystallography Open Database and relaxing it with the learned potential PET-OMat", "space_group": "P-3m1", "cell": {"a": 8.277, "c": 8.07}, "sites": [["Hg", "3e", 0.5, 0, 0], ["Cd", "1b", 0, 0, 0.5], ["Cd", "2d", "1/3", "2/3", 0.489], ["Sb", "2d", "1/3", "2/3", 0.8396], ["Br", "6i", 0.1691, 0.8309, 0.3152]]}}, "values": {"formation_energy_eV_per_atom": -0.626, "energy_above_hull_meV_per_atom": 47, "cohesive_energy_eV_per_atom": 2.1, "band_gap_eV": 1.68, "gap_is_direct": false, "least_direct_gap_eV": 1.79, "density_g_per_cm3": 6.2, "volume_Å3_per_atom": 31.8, "magnetic_order": "none", "formation_energy_with_spin_orbit_eV_per_atom": -0.626, "band_gap_with_spin_orbit_eV": 1.71, "least_direct_gap_with_spin_orbit_eV": 1.75, "dimensions_of_bonding": 3, "is_polar": false, "nearest_neighbours_Å": {"Hg–Sb": 2.67, "Cd–Br": 2.7}, "neighbours": {"Hg": "2 Sb at 2.67 Å (180° apart) and 4 Br at 3.37 Å", "Cd1": "6 Br at 2.78 Å [CdBr₆ octahedron, angles 87 to 93°]", "Cd2": "3 Br at 2.70 Å and 1 Sb at 2.77 Å [CdBr₃Sb tetrahedron, angles 96 to 121°]", "Sb": "3 Hg at 2.67 Å and 1 Cd at 2.77 Å", "Br": "2 Cd at 2.70 and 2.78 Å (116° apart) and 2 Hg at 3.37 Å"}, "lowest_mixture_of_other_formulas": [{"formula": "CdBr2", "space_group": "P6_3mc", "share_of_atoms": 0.643, "formation_energy_eV_per_atom": -1.048, "structure_is_from": "the Materials Project"}, {"formula": "Hg", "share_of_atoms": 0.214}, {"formula": "Sb", "share_of_atoms": 0.143}], "energy_above_that_mixture_meV_per_atom": 47}, "notes_on_the_results": {"notes": ["Through its 4 Br, Hg shares edges with 2 Cd, and corners with 4 Hg (Hg–Br–Hg 74°) and 4 Cd. Through its 6 Br, Cd1 shares corners with 12 Hg and 6 Cd (Cd–Br–Cd 116°). Through its 3 Br, Cd2 shares edges with 3 Hg, and corners with 3 Cd (Cd–Br–Cd 116°). That count leaves out Sb.", "The formation energy is relative to solid Hg, hcp Cd, rhombohedral Sb and solid Br₂.", "No moments survive from a start with parallel spins.", "The band gap is indirect, from L to Γ. The least direct gap lies at Γ."], "on_the_method": {"known_error": "On compounds with a large volume per atom in our tests, it missed measured formation enthalpies by 0.06 eV per atom and volumes by 1.7% on average. Its competing phases and elements may have used any of our builds. Put on one zero, their energies agreed within 0.13 meV per atom in nine of ten, but about one magnetic run in fifty ended in another state."}}, "run_times": {"relaxation_and_ground_state": ["r²SCAN+rVV10 single point, 3 runs (14 atoms): from 13 s (18 k-points) to 39 s (3×3×3 k-mesh, spin-polarised) on 4 vCPUs (Intel Xeon), summing to 76 s.", "r²SCAN+rVV10 relaxation (14 atoms, 3×3×3 k-mesh, 6 steps): 19 s on 16 vCPUs (Intel Xeon).", "r²SCAN+rVV10 single point with band energies, 2 runs (14 atoms, 3×3×3 k-mesh): 10 s (bands at 51 k-points) and 16 s (bands at 31 k-points) on 16 vCPUs (Intel Xeon).", "r²SCAN+rVV10+SOC single point with band energies (14 atoms, 18 k-points, bands at 10 k-points): 27 s on 16 vCPUs (Intel Xeon).", "Together these used 24 vCPU-minutes."]}}